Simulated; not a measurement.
{"formula": "NiSn2", "space_group": "Cmce", "property": "plasma frequency and Fermi velocity", "method": {"name": "r²SCAN", "program": "The DFT code and BoltzTraP2 26.3.1", "known_error": "In our tests on 28 metals, its plasma frequencies missed the measured ones by 13% in the median and were mostly too high, most of all in the magnets Fe and FeSn, at 1.7 and 2.6 times the measured."}, "notes": ["BoltzTraP2 interpolated the bands from 1060 irreducible k-points. The sums over the Fermi surface are at 300 K, without spin–orbit coupling. The plasma frequency is Drude's, unscreened. All electrons are taken to have one mean free path λ, which isn't calculated. Correlations that make electrons heavier are left out.", "The remaining notes are on the crystal's structure and ground state.", "r²SCAN puts grey tin, the reference for Sn, about 0.1 eV per atom too far below white tin, the metal (against the real difference in Mehl et al., arXiv:2010.07168). So a metal's formation energy can be about 0.1 eV too high for each Sn atom, as our fit to measured intermetallics also finds, with a wide scatter. That changes its energy above the hull only where elemental Sn is a competing phase."], "structure": {"cell": {"a": 11.774, "b": 6.306, "c": 6.295}, "sites": [["Ni", "8d", 0.1138, 0, 0], ["Sn", "8e", 0.25, 0.247, 0.25], ["Sn", "8f", 0, 0.1621, 0.6641]], "relaxed_in": "r²SCAN", "starting_structure": "a calculated one from the Alexandria database"}, "values": {"plasma_frequency_eV": 5.01, "rms_fermi_velocity_1e5_m_per_s": 7.05, "resistivity_times_mean_free_path_1e-16_ohm_m2": 14.8, "lowest_plasma_frequency_eV": 3.84, "highest_plasma_frequency_eV": 5.59, "resistivity_times_mean_free_path_along_best_axis_1e-16_ohm_m2": 12.7, "resistivity_times_mean_free_path_along_worst_axis_1e-16_ohm_m2": 21.4}, "ground_state": {"method": "r²SCAN", "program": "dft", "energy_above_hull_meV_per_atom": 48, "magnetic_order": "none"}, "notes_on_the_results": {"notes": ["The plasma frequency is 5.59 eV along c, 5.41 along b and 3.84 along a, with a root mean square of 5.01. On their own k-mesh, these sums have 0.38 states per eV and atom at the Fermi level.", "The resistivity times λ is 12.7 × 10⁻¹⁶ Ω m² along c, 12.9 along b and 21.4 along a, with a harmonic mean of 14.8.", "The remaining notes are on the crystal's structure and ground state.", "Another structure of this formula, one built by analogy with a form of PtSn₂, in space group Fm-3m, lies 37 meV per atom below the crystal."]}, "run_times": {"this_property": ["r²SCAN single point with band energies, 7 runs (12 atoms, 200 k-points): from 14 s (bands at 69 k-points) to 34 s (bands at 1,060 k-points) on 16 vCPUs, summing to 2.6 min.", "BoltzTraP2, band interpolation and Boltzmann transport, 4 runs (12 atoms, 5 bands): from 8 s (69 irreducible k-points) to 12 s (1,060 irreducible k-points) on 4 vCPUs (AMD EPYC), summing to 40 s.", "Together these used 45 vCPU-minutes."]}}